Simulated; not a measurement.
{"formula": "AgAl2Te3Br", "space_group": "Cm", "property": "Bader charges", "method": {"name": "r²SCAN+rVV10, with Bader's analysis of the density", "program": "our DFT code", "known_error": "In our tests on over 100 crystals, our DFT code's and VASP's mean charges of an element differed by 0.01 e in the median, and by about 0.3 e at most, in perchlorates, where our DFT code's match a calculation with all the electrons."}, "notes": ["Sites are numbered by element in the order of the structure's list, and are given only where an element's atoms differ by 0.05 e or more.", "A Bader charge is not an oxidation state: in a salt it's usually smaller, and in an alloy it also counts how the atoms share the space.", "Our own script averages the atoms' charges, and gives any maximum of the density on a bond between two like atoms of a non-metal or metalloid to those atoms.", "The values leave out spin–orbit coupling.", "The remaining notes are on the crystal's structure and ground state.", "r²SCAN+rVV10 puts Cu's and Ag's filled d levels too high, so such a compound's gap is typically 0.6 to 1.1 eV too narrow, and can close."], "values": {"mean_charges_e": {"Ag": 0.22, "Al": 2.04, "Te": -1.19, "Br": -0.75}, "charges_of_unlike_sites_e": {"Al1": 2.09, "Al2": 2.0, "Te1": -1.11, "Te2": -1.34, "Te3": -1.11}, "mean_basin_volumes_Å3": {"Ag": 25.5, "Al": 8.1, "Te": 47.0, "Br": 41.4}}, "structure": {"cell": {"a": 13.928, "b": 4.198, "c": 7.785, "beta": 100.01}, "sites": [["Ag", "2a", 0, 0, 0], ["Al", "2a", 0.2434, 0, 0.7239], ["Al", "2a", 0.4888, 0, 0.4761], ["Te", "2a", 0.4329, 0, 0.779], ["Te", "2a", 0.6824, 0, 0.5236], ["Te", "2a", 0.9216, 0, 0.294], ["Br", "2a", 0.2007, 0, 0.9993]], "relaxed_in": "r²SCAN+rVV10", "starting_structure": "a calculated one, made by putting other elements into a structure from the Materials Project or the Crystallography Open Database and relaxing it with the learned potential PET-OMat"}, "ground_state": {"method": "r²SCAN+rVV10", "program": "our DFT code", "energy_above_hull_meV_per_atom": 43, "magnetic_order": "none"}, "run_times": {"this_property": ["Our DFT code, r²SCAN+rVV10 single point with Bader charges (7 atoms, 200 k-points): 48 s on 4 vCPUs (Intel Xeon)."]}}